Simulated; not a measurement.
{"subject": "a clean grain boundary", "material": "Al (fcc)", "boundary": "Σ3 (55-4)/(-1-18)[1-10] asymmetric tilt boundary", "method": "Plane-wave PAW DFT in our DFT code, at 0 K, without vibrations or spin–orbit coupling. The cell is a periodic bicrystal of 150 atoms, with two equivalent boundaries about 19 Å apart. r²SCAN relaxed its atoms (to 0.01 eV/Å, from a shaken start in place of the program's test for saddles) and its third vector, with the other two held at r²SCAN's bulk lattice. The boundary's energy is the bicrystal's excess over the perfect crystal, on the same k-points in the plane. The work of separation is the energy to part one boundary into two faces in the same repeat, so it has no plastic work and no larger reconstruction. The faces are as the cut leaves them, and may keep part of the boundary. r²SCAN relaxed the faces on a coarser mesh, and their energy is on the bicrystal's. The values in PBEsol and RPBE are single points on r²SCAN's structures, scaled evenly to each method's own bulk volume. The bicrystal's mesh has 88 k-points, a Gaussian smearing of 0.15 eV is extrapolated to none, and the smooth cutoff's middle is 450 eV in r²SCAN, 450 eV in PBEsol and 450 eV in RPBE. The search for lower electronic states was on for these energies.", "search": "Potentials only proposed the structures. 1,750 trials, many with annealing, varied the grains' slide and the boundary's number of atoms, in one coincidence cell alone. Most ran on the learned potential NEP89, and the learned potential PET-MAD ranked the best. The first two searches, which were independent, ended on the same energy. r²SCAN relaxed 3 candidates, and this is the lowest that ended soundly, or the simplest within 0.003 J/m² plus 0.7% of it. The cut is the weakest that the potential found among 91 flat and wavy ones, with the two weakest compared in r²SCAN.", "lab_check": "This sort missed its lab check, of clean boundaries in metals. The median of three of our higher-energy boundaries stood for a polycrystal. The energies were measured hot, and ours are at 0 K. Works of separation are unchecked.", "our_tests": "These are of samples from all our crystals. Of 62 boundaries searched again, about three times as long and from other seeds, 4 fell by 3 to 5% in energy and no other by over 1%. In 30, grains 1.7 times as thick changed the energy by 1.3% on average (at most 6.5%), and the excess volume by 0.03 Å (10% of its mean). Relaxing 13 again, with no symmetry and the program's own tolerances and test for saddles, left 12 within 0.5%, while one grain of the other transformed. On six, VASP's r²SCAN was within 3% of our DFT code's in the work of separation, and in the energy within 4%, or 0.003 J/m² for a twin of 0.02.", "geometry": {"disorientation_deg": 60.0, "lower_grain's_directions": {"x": "[1-10]", "y": "[-2-2-5]"}, "r²SCAN_lattice_constants_A": [3.995, 3.995, 3.995], "in_series": ["the misorientation of the (111) twin, on other planes through [1-10], at 64.8° (the plane's inclination to (111))"]}, "boundary_energy_J_m2": {"r²SCAN": 0.505, "PBEsol": 0.416, "RPBE": 0.373}, "work_of_separation_J_m2": {"r²SCAN": 1.59, "PBEsol": 1.75, "RPBE": 1.32}, "agreement": "The methods agree on the sign of the boundary's energy, and span 26% of r²SCAN's value. The methods agree on the sign of the work of separation, and span 27% of r²SCAN's value.", "r²SCAN_plain_faces": {"about": "r²SCAN relaxed the perfect crystal's slab, 14 Å thick or more and in its smallest repeat, at the flat cut on this plane that the potential found weakest. Where the grains' planes differ, it's the mean of their two slabs. The work to those faces is the work of that cleaving less the boundary's energy.", "work_of_cleaving_the_perfect_crystal_J_m2": 2.1, "work_of_separation_to_those_faces_J_m2": 1.59}, "r²SCAN_form": {"about": "A bond joins atoms within 3.41 Å. An atom is disturbed if its nearest shells, of twelve or more atoms, lie, as a root mean square, over a tenth of the shortest bond from their places in either grain. A hole's radius is the distance from its middle to the nearest nucleus. Counts are for one boundary.", "excess_volume_A3_per_A2": 0.3, "repeat_in_coincidence_cells": 1, "repeat's_area_A2": 64.8, "the_boundary's_plane_is": "no mirror or glide plane", "disturbed_atoms_per_nm2": 26.2, "net_bonds_missing_per_nm2": 9.3, "bonds_cut_in_separation_per_nm2": 46.3, "shortest_distances_A": {"bicrystal": {"Al–Al": 2.7}, "bulk": {"Al–Al": 2.82}}, "roomiest_hole's_radius_A": {"bicrystal": 2.13, "bulk": 2.0}}, "r²SCAN_sites": {"about": "The 12 most disturbed of the boundary's unlike sites, and then the bulk's.", "columns": ["element", "height_over_the_boundary_A", "in_each_repeat", "bonds", "shortest_bond_A", "mean_bond_A", "voronoi_volume_A3"], "rows": [["Al", 0.5, 1, 11, 2.71, 2.81, 16.0], ["Al", -0.23, 1, 11, 2.74, 2.83, 16.7], ["Al", -0.61, 1, 13, 2.82, 3.0, 18.1], ["Al", 0.19, 1, 13, 2.82, 3.0, 18.1], ["Al", 1.24, 1, 11, 2.71, 2.8, 16.0], ["Al", -0.97, 1, 11, 2.74, 2.83, 16.7], ["Al", 0.74, 1, 11, 2.73, 2.83, 16.8], ["Al", 1.52, 1, 11, 2.74, 2.83, 16.7], ["Al", 1.98, 1, 11, 2.7, 2.78, 15.9], ["Al", -1.72, 1, 11, 2.72, 2.82, 16.6], ["Al", 2.29, 1, 11, 2.73, 2.82, 16.6], ["Al", -0.16, 1, 11, 2.7, 2.77, 15.6], ["Al", "bulk", null, 12, 2.82, 2.82, 15.9]]}, "r²SCAN_other_forms": [{"repeat_in_coincidence_cells": 1, "boundary_energy_J_m2": 0.527, "excess_volume_A3_per_A2": 0.26}, {"repeat_in_coincidence_cells": 1, "boundary_energy_J_m2": 0.541, "excess_volume_A3_per_A2": 0.3}], "r²SCAN_structure": {"about": "The relaxed bicrystal, in Cartesian Å. One boundary lies at z = 18.74, and the other at about 2.", "cell": [[2.825, 0.0, 0.0], [0.0, 22.948, 0.0], [0.0, -5.451, 37.48]], "atoms": ["Al 0.00 17.01 0.07", "Al 0.00 19.76 0.35", "Al 1.41 6.95 0.50", "Al 1.41 9.68 0.85", "Al 1.41 12.44 1.09", "Al 0.00 -0.06 1.40", "Al 0.00 4.93 1.76", "Al 1.41 2.42 1.83", "Al 1.41 15.65 2.21", "Al 1.41 20.69 2.46", "Al 0.00 18.14 2.57", "Al 0.00 8.37 3.05", "Al 0.00 13.42 3.19", "Al 1.41 10.86 3.31", "Al 1.41 6.03 3.81", "Al 0.00 3.46 4.05", "Al 1.41 0.97 4.15", "Al 0.00 21.58 4.61", "Al 1.41 19.10 4.78", "Al 0.00 16.62 4.87", "Al 1.41 14.30 5.35", "Al 0.00 11.83 5.52", "Al 1.41 9.35 5.61", "Al 0.00 6.99 5.97", "Al 1.41 4.53 6.21", "Al 0.00 2.06 6.44", "Al 1.41 -0.34 6.77", "Al 0.00 20.15 6.99", "Al 1.41 17.70 7.19", "Al 0.00 15.31 7.51", "Al 1.41 12.86 7.73", "Al 0.00 10.42 7.91", "Al 1.41 8.01 8.18", "Al 0.00 5.57 8.41", "Al 1.41 3.13 8.67", "Al 0.00 0.70 8.95", "Al 1.41 21.20 9.19", "Al 0.00 18.76 9.44", "Al 1.41 16.35 9.71", "Al 0.00 13.90 9.94", "Al 1.41 11.47 10.17", "Al 0.00 9.05 10.39", "Al 1.41 6.60 10.62", "Al 0.00 4.19 10.89", "Al 1.41 1.75 11.14", "Al 0.00 -0.70 11.38", "Al 1.41 19.81 11.66", "Al 0.00 17.38 11.92", "Al 1.41 14.94 12.16", "Al 0.00 12.53 12.42", "Al 1.41 10.09 12.60", "Al 0.00 7.63 12.82", "Al 1.41 5.24 13.14", "Al 0.00 2.80 13.34", "Al 1.41 0.34 13.57", "Al 0.00 20.88 13.89", "Al 1.41 18.42 14.12", "Al 0.00 15.96 14.36", "Al 1.41 13.60 14.72", "Al 0.00 11.12 14.82", "Al 1.41 8.65 14.99", "Al 0.00 6.32 15.46", "Al 1.41 3.84 15.55", "Al 0.00 1.37 15.72", "Al 1.41 -0.97 16.18", "Al 0.00 19.49 16.29", "Al 1.41 16.91 16.53", "Al 1.41 12.08 17.02", "Al 0.00 9.53 17.15", "Al 0.00 14.58 17.28", "Al 0.00 4.80 17.77", "Al 1.41 2.25 17.87", "Al 1.41 7.30 18.13", "Al 1.41 -2.42 18.51", "Al 0.00 18.02 18.58", "Al 0.00 0.06 18.93", "Al 1.41 10.51 19.24", "Al 1.41 13.27 19.48", "Al 1.41 16.00 19.83", "Al 0.00 3.19 19.98", "Al 0.00 5.94 20.26", "Al 0.00 8.65 20.66", "Al 1.41 18.87 20.72", "Al 1.41 -1.35 21.03", "Al 0.00 11.57 21.33", "Al 1.41 1.36 21.44", "Al 0.00 14.32 21.70", "Al 1.41 4.25 22.09", "Al 0.00 17.04 22.23", "Al 1.41 7.00 22.49", "Al 0.00 -3.05 22.84", "Al 1.41 9.76 22.94", "Al 0.00 -0.30 23.25", "Al 1.41 12.58 23.50", "Al 0.00 2.46 23.71", "Al 1.41 15.34 23.96", "Al 0.00 5.28 24.26", "Al 1.41 18.11 24.47", "Al 0.00 8.05 24.71", "Al 1.41 -2.02 25.01", "Al 0.00 10.82 25.19", "Al 1.41 0.75 25.47", "Al 0.00 13.61 25.70", "Al 1.41 3.53 25.95", "Al 0.00 16.38 26.19", "Al 1.41 6.32 26.45", "Al 0.00 -3.78 26.69", "Al 1.41 9.10 26.93", "Al 0.00 -0.98 27.20", "Al 1.41 11.87 27.42", "Al 0.00 1.80 27.68", "Al 1.41 14.65 27.92", "Al 0.00 4.58 28.17", "Al 1.41 17.43 28.41", "Al 0.00 7.36 28.67", "Al 1.41 -2.73 28.91", "Al 0.00 10.13 29.15", "Al 1.41 0.07 29.41", "Al 0.00 12.92 29.64", "Al 1.41 2.85 29.90", "Al 0.00 15.70 30.13", "Al 1.41 5.63 30.40", "Al 0.00 18.48 30.61", "Al 1.41 8.40 30.89", "Al 0.00 -1.67 31.12", "Al 1.41 11.18 31.36", "Al 0.00 1.11 31.62", "Al 1.41 13.97 31.86", "Al 0.00 3.89 32.11", "Al 1.41 16.74 32.35", "Al 0.00 6.67 32.63", "Al 1.41 -3.43 32.80", "Al 0.00 9.45 33.11", "Al 1.41 -0.61 33.34", "Al 0.00 12.22 33.55", "Al 1.41 2.16 33.85", "Al 0.00 15.04 34.10", "Al 1.41 4.91 34.32", "Al 0.00 17.80 34.56", "Al 1.41 7.74 34.87", "Al 0.00 -2.40 34.97", "Al 1.41 10.50 35.33", "Al 0.00 0.46 35.59", "Al 1.41 13.25 35.72", "Al 0.00 3.17 36.11", "Al 1.41 16.14 36.38", "Al 0.00 5.93 36.48", "Al 1.41 -4.10 36.78", "Al 1.41 -1.37 37.09", "Al 0.00 8.84 37.15"]}, "run_times": ["search for the boundary's low forms, on the learned potential NEP89 (in LAMMPS) and the learned potential PET-MAD, 2 runs: 721 to 959 s each on 16 vCPUs (AMD EPYC).", "r²SCAN relaxation of the bulk, in our DFT code (1 atoms): 8 s on 16 vCPUs (AMD EPYC).", "r²SCAN relaxation of one form of the boundary, with single points of it and of the perfect crystal, in our DFT code, 3 runs (150 atoms): 232 to 389 s each on 32 vCPUs (AMD EPYC, Intel Xeon).", "r²SCAN single points of the bicrystal and the perfect crystal, in our DFT code, 3 runs (150 atoms): 342 to 523 s each on 32 vCPUs (AMD EPYC, Intel Xeon).", "search for the weakest cut, on the learned potential PET-MAD (150 atoms): 75 s on 16 vCPUs (Intel Xeon).", "r²SCAN relaxation and single point of the cleaved cell, in our DFT code, 2 runs (150 atoms): 511 to 543 s each on 32 vCPUs (Intel Xeon).", "PBEsol relaxation of the bulk, in our DFT code (1 atoms): 8 s on 16 vCPUs (AMD EPYC).", "PBEsol single points of the bicrystal and the perfect crystal, in our DFT code (150 atoms): 370 s on 32 vCPUs (Intel Xeon).", "PBEsol single point of the cleaved cell, in our DFT code (150 atoms): 333 s on 32 vCPUs (Intel Xeon).", "RPBE relaxation of the bulk, in our DFT code (1 atoms): 9 s on 16 vCPUs (AMD EPYC).", "RPBE single points of the bicrystal and the perfect crystal, in our DFT code (150 atoms): 422 s on 32 vCPUs (AMD EPYC 9755).", "RPBE single point of the cleaved cell, in our DFT code (150 atoms): 157 s on 32 vCPUs (AMD EPYC).", "search for the perfect crystal's weakest flat cut, on the learned potential PET-MAD (57 atoms): 49 s on 8 vCPUs (AMD EPYC).", "r²SCAN relaxation and single point of the cleaved cell, in our DFT code, 2 runs (57 atoms): 119 to 121 s each on 16 vCPUs (Intel Xeon)."]}